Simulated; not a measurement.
{"formula": "MgIn12Bi7", "space_group": "R-3", "property": "Bader charges", "method": {"name": "r²SCAN+rVV10, with Bader's analysis of the density", "program": "our DFT code", "known_error": "In our tests on over 100 crystals, our DFT code's and VASP's mean charges of an element differed by 0.01 e in the median, and by about 0.3 e at most, in perchlorates, where our DFT code's match a calculation with all the electrons."}, "notes": ["Sites are numbered by element in the order of the structure's list, and are given only where an element's atoms differ by 0.05 e or more.", "A Bader charge is not an oxidation state: in a salt it's usually smaller, and in an alloy it also counts how the atoms share the space.", "Our own script averages the atoms' charges, and gives any maximum of the density on a bond between two like atoms of a non-metal or metalloid to those atoms.", "Electrons between the atoms, as in an electride, count as an atom's unless the density has a maximum there.", "The values leave out spin–orbit coupling."], "caution": "The crystal's structure or ground state is in some doubt; see the notes after the results.", "structure": {"cell": {"a": 15.448, "c": 8.362}, "sites": [["Mg", "3a", 0, 0, 0], ["In", "18f", 0.035, 0.2592, 0.8019], ["In", "18f", 0.0916, 0.5742, 0.1598], ["Bi", "3b", 0, 0, 0.5], ["Bi", "18f", 0.02, 0.1929, 0.1621]], "relaxed_in": "r²SCAN+rVV10", "starting_structure": "a calculated one from the Alexandria database"}, "values": {"mean_charges_e": {"Mg": 1.44, "In": 0.16, "Bi": -0.49}, "charges_of_unlike_sites_e": {"Bi1": -0.34, "Bi2": -0.51}, "mean_basin_volumes_Å3": {"Mg": 9.5, "In": 26.3, "Bi": 35.8}}, "ground_state": {"method": "r²SCAN+rVV10", "program": "our DFT code", "energy_above_hull_meV_per_atom": 81, "magnetic_order": "none"}, "notes_on_the_results": {"notes": ["The remaining notes are on the crystal's structure and ground state.", "Started from a learned potential's guess instead, DFT relaxes the crystal into another form, with space group R-3 and 28.26 Å³ per atom, which is 8 meV per atom lower, and which the energy above the hull doesn't count."]}, "run_times": {"this_property": ["Our DFT code, r²SCAN+rVV10 single point with Bader charges (20 atoms, 175 k-points): 38 s on 16 vCPUs (Intel Xeon)."]}}